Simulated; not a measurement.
{"formula": "NiRh2S4", "space_group": "Imma", "property": "band gap", "method": {"name": "HSE06, without phonons or spin–orbit coupling", "program": "dft", "known_error": "In our tests HSE06 closed several narrow gaps, of up to 0.3 eV, and an optical one of 0.75 eV. A zero can also be false where the real crystal has a lower symmetry."}, "notes": ["The calculation keeps the crystal's symmetry, so it could miss a gap that needs orbitals or charges to order, or atoms to pair."], "values": {"band_gap_eV": 0.0}, "structure": {"cell": {"a": 6.806, "b": 6.888, "c": 9.663}, "sites": [["Ni", "4c", 0.25, 0.25, 0.25], ["Rh", "4a", 0, 0, 0], ["Rh", "4e", 0, 0.25, 0.6273], ["S", "8h", 0, 0.0221, 0.2442], ["S", "8i", 0.2343, 0.25, 0.0133]], "relaxed_in": "r²SCAN", "starting_structure": "a calculated one from the Alexandria database"}, "ground_state": {"method": "r²SCAN", "program": "dft", "energy_above_hull_meV_per_atom": 79, "band_gap_eV": 0.0, "magnetic_order": "none"}, "notes_on_the_results": {"notes": ["The remaining notes are on the crystal's structure and ground state.", "The crystal lies 79 meV per atom above another structure of this formula, one from the Materials Project in space group Fd-3m."]}, "run_times": {"this_property": ["HSE06 single point with band energies (14 atoms, 4×4×4 k-mesh, bands at 8 k-points): 57 s on 16 vCPUs (Intel Xeon).", "HSE06 single point (14 atoms, 4×4×4 k-mesh): 35 s on 16 vCPUs (Intel Xeon).", "Together these used 25 vCPU-minutes."]}}